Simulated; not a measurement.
{"formula": "YRu2Ga2", "space_group": "I4/mmm", "property": "electric field gradients and quadrupole couplings", "method": {"name": "r²SCAN", "program": "dft", "known_error": "In our tests on 74 crystals, none a known magnet or with a U, 83 quadrupole couplings lay typically 10% from the measured ones, but small ones can be far off, and in four salts with nearly degenerate d orbitals Fe's Mössbauer splittings were mostly 1.6 to 3 times too large."}, "notes": ["The gradients are for atoms at rest. Vzz is the tensor's principal value of largest size. A coupling is the size of eQVzz/h, for the isotope's tabulated quadrupole moment Q (Stone, IAEA, INDC(NDS)-0833, 2021). A site's number counts its element's sites in the structure's order.", "The gradients are those of the magnetic state, whose order, uneven filling of the orbitals or slight distortion can give a site a gradient or an asymmetry that the structure's symmetry forbids. Where it makes a site's atoms differ, the largest is given. An NQR line leaves out the hyperfine field of that order, which would split it.", "The remaining notes are on the crystal's structure and ground state.", "r²SCAN can give a metal moments that are too large, or that the real one lacks, and can choose the wrong order."], "caution": "Some of these results are doubtful; see the notes after them.", "values": {"sites": {"Y": {"Vzz_1e21_V_per_m2": 2.84, "asymmetry": 0.0}, "Ru1": {"Vzz_1e21_V_per_m2": -0.54, "asymmetry": 0.0, "isotope": "101Ru", "quadrupole_coupling_size_MHz": 6.0, "highest_NQR_line_MHz": 1.8}, "Ru2": {"Vzz_1e21_V_per_m2": -11.5, "asymmetry": 0.0, "isotope": "101Ru", "quadrupole_coupling_size_MHz": 128, "highest_NQR_line_MHz": 38.3}, "Ga1": {"Vzz_1e21_V_per_m2": 16.1, "asymmetry": 0.11, "Vzz_axis": "at right angles to c", "isotope": "69Ga", "quadrupole_coupling_size_MHz": 66.5, "highest_NQR_line_MHz": 33.3}, "Ga2": {"Vzz_1e21_V_per_m2": -7.95, "asymmetry": 0.0, "Vzz_axis": "along c (towards a neighbouring Ru)", "isotope": "69Ga", "quadrupole_coupling_size_MHz": 32.9, "highest_NQR_line_MHz": 16.4}}}, "structure": {"cell": {"a": 3.971, "c": 22.41}, "sites": [["Y", "4e", 0, 0, 0.1263], ["Ru", "4d", 0, 0.5, 0.25], ["Ru", "4e", 0, 0, 0.4333], ["Ga", "4c", 0, 0.5, 0], ["Ga", "4e", 0, 0, 0.3212]], "relaxed_in": "r²SCAN", "starting_structure": "a calculated one from the Alexandria database"}, "ground_state": {"method": "r²SCAN", "program": "dft", "energy_above_hull_meV_per_atom": 42, "magnetic_order": "ferromagnetic", "kind_of_order_is_decided_in_this_method": false}, "notes_on_the_results": {"notes": ["By Löwdin's projections, Ga1's p orbital along the axis of Vzz holds 0.56 electrons, and the two across it 0.79 each on average; Ga2's p orbital along the axis of Vzz holds 0.90 electrons, and the two across it 0.78 each on average. These counts move charge from anions to cations, so they compare only between sites with like neighbours, and to about 0.03 electron. In our tests such counts followed large changes of a gradient, but not always those of about 10%.", "At Y, Ru1 and Ru2, a coarser mesh of k-points may change the gradient by up to a quarter, or by 0.04 × 10²¹ V/m² where it is small.", "The remaining notes are on the crystal's structure and ground state.", "The magnetic order is undecided, since the lowest states are too close to rank with confidence.", "The ground state leaves out spin–orbit coupling, which is strong on Ru, and can change or remove the moments, and with them the order and any gap."]}, "run_times": {"this_property": ["r²SCAN single point with electric field gradients, 2 runs (10 atoms, spin-polarised): 43 s (1,024 k-points) and 87 s (2,304 k-points) on 16 vCPUs (AMD EPYC).", "r²SCAN single point (10 atoms, 784 k-points, spin-polarised): 37 s on 16 vCPUs (AMD EPYC).", "Together these used 45 vCPU-minutes."]}}